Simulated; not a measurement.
{"formula": "Y2RhZn16", "space_group": "R3m", "property": "relaxed structure and formation energy", "method": {"name": "r²SCAN", "program": "dft", "known_error": "On alloys and other crystals with few anions or none in our tests, it missed measured formation enthalpies by 0.05 eV per atom and volumes by 1.5% on average. Its competing phases and elements may have used any of our builds. Put on one zero, their energies agreed within 0.13 meV per atom in nine of ten, but about one magnetic run in fifty ended in another state."}, "notes": ["A learned potential took the relaxation's first steps, and DFT finished it. No distortion of lower symmetry was looked for, except any that an order of spins or orbitals brings, so the crystal may be unstable against one.", "The hull is built from a list of measured and predicted phases of these elements, in the same method. Most of those were relaxed by a learned potential and then loosely by DFT, which in a few left the potential's cell as it was.", "In our tests the cohesive energies of 22 transition metals missed by 0.4 eV per atom on average, and a compound carries its elements' errors in proportion.", "The states at the Fermi level are averaged over about 0.1 eV.", "A label such as Y1 counts that element's sites, in the structure's order.", "The formation energy is relative to hcp Y (ferromagnetic in r²SCAN, unlike the real metal; the moments lower that metal by about 40 meV per Y atom), fcc Rh and hcp Zn.", "Our list of phases has no other structure of this formula, so none was compared."], "structure": {"cell": {"a": 8.854, "c": 12.934}, "sites": [["Y", "3a", 0, 0, 0], ["Y", "3a", 0, 0, 0.3306], ["Rh", "3a", 0, 0, 0.5622], ["Zn", "3a", 0, 0, 0.7623], ["Zn", "9b", 0.164, 0.836, 0.4932], ["Zn", "9b", 0.1653, 0.8347, 0.1461], ["Zn", "9b", 0.172, 0.828, 0.8426], ["Zn", "18c", 0.0446, 0.3775, 0.3257]], "relaxed_in": "r²SCAN", "before_relaxation": {"source": "a calculated one from the Alexandria database", "space_group": "R3m", "cell": {"a": 8.962, "c": 13.138}, "sites": [["Y", "3a", 0, 0, 0], ["Y", "3a", 0, 0, 0.332], ["Rh", "3a", 0, 0, 0.5623], ["Zn", "3a", 0, 0, 0.7633], ["Zn", "9b", 0.1635, 0.8365, 0.4932], ["Zn", "9b", 0.1651, 0.8349, 0.1447], ["Zn", "9b", 0.1726, 0.8274, 0.8436], ["Zn", "18c", 0.0437, 0.3766, 0.3258]]}}, "values": {"formation_energy_eV_per_atom": -0.322, "energy_above_hull_meV_per_atom": 11, "cohesive_energy_eV_per_atom": 2.28, "band_gap_eV": 0.0, "states_at_fermi_level_per_eV_per_atom": 0.41, "unenhanced_sommerfeld_coefficient_mJ_per_K2_per_mol_of_atoms": 0.96, "density_g_per_cm3": 7.53, "volume_Å3_per_atom": 15.41, "magnetic_order": "none", "dimensions_of_bonding": 3, "is_polar": true, "nearest_neighbours_Å": {"Zn–Zn": 2.52, "Rh–Zn": 2.59, "Y–Rh": 2.99, "Y–Zn": 3.07}, "neighbours": {"Y1": "19 Zn at 3.07 to 3.43 Å", "Y2": "1 Rh at 2.99 Å and 18 Zn at 3.16 to 3.48 Å", "Rh": "13 Zn at 2.59 to 2.85 Å and 1 Y at 2.99 Å", "Zn1": "1 Rh at 2.59 Å, 12 Zn (3 at 2.73, 3 at 2.83 and 6 at 2.89 Å) and 1 Y at 3.07 Å", "Zn2": "9 Zn at 2.52 to 2.73 Å, 1 Rh at 2.67 Å and 2 Y at 3.28 and 3.43 Å [icosahedron]", "Zn3": "8 Zn at 2.53 to 2.73 Å, 1 Rh at 2.79 Å and 3 Y (1 at 3.16, 1 at 3.22 and 1 at 3.48 Å)", "Zn4": "9 Zn at 2.53 to 2.83 Å and 3 Y (1 at 3.18, 1 at 3.33 and 1 at 3.36 Å) [distorted icosahedron]", "Zn5": "9 Zn at 2.52 to 2.89 Å, 1 Rh at 2.85 Å and 2 Y at 3.16 and 3.17 Å [distorted icosahedron]"}, "lowest_mixture_of_other_formulas": [{"formula": "Y2Zn17", "space_group": "R-3m", "share_of_atoms": 0.733, "formation_energy_eV_per_atom": -0.283, "structure_is_from": "the Materials Project"}, {"formula": "YRhZn4", "space_group": "F-43m", "share_of_atoms": 0.168, "formation_energy_eV_per_atom": -0.519, "structure_is_from": "Alexandria"}, {"formula": "RhZn3", "space_group": "I4/mmm", "share_of_atoms": 0.098, "formation_energy_eV_per_atom": -0.386, "structure_is_from": "Alexandria"}], "energy_above_that_mixture_meV_per_atom": 11}, "notes_on_the_results": {"notes": ["The relaxed crystal is itself among the listed phases, one from Alexandria.", "No lower state came from starting with parallel spins."]}, "run_times": {"relaxation_and_ground_state": ["The learned potential PET-MAD, first guess at the structure, which DFT may not use (19 atoms): 13 s on 4 vCPUs (AMD EPYC).", "r²SCAN single point, 2 runs (19 atoms): 20 s (32 k-points, spin-polarised) and 20 s (112 k-points, light settings) on 4 vCPUs (AMD EPYC).", "r²SCAN single point, 3 runs (19 atoms): from 14 s (112 k-points, spin-polarised, light settings) to 21 s (400 k-points) on 16 vCPUs (AMD EPYC), summing to 52 s.", "r²SCAN relaxation (19 atoms, 175 k-points, 5 steps): 24 s on 16 vCPUs (AMD EPYC).", "r²SCAN single point with band energies (19 atoms, 175 k-points, bands at 98 k-points): 29 s on 16 vCPUs (AMD EPYC).", "Together these used 32 vCPU-minutes."]}}